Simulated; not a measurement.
{"formula": "AgBi2Se4", "space_group": "C2/m", "property": "Bader charges", "method": {"name": "r²SCAN+rVV10, with Bader's analysis of the density", "program": "our DFT code", "known_error": "In our tests on over 100 crystals, our DFT code's and VASP's mean charges of an element differed by 0.01 e in the median, and by about 0.3 e at most, in perchlorates, where our DFT code's match a calculation with all the electrons."}, "notes": ["A Bader charge is not an oxidation state: in a salt it's usually smaller, and in an alloy it also counts how the atoms share the space.", "Our own script averages the atoms' charges, and gives any maximum of the density on a bond between two like atoms of a non-metal or metalloid to those atoms.", "Electrons between the atoms, as in an electride, count as an atom's unless the density has a maximum there.", "The values leave out spin–orbit coupling."], "structure": {"cell": {"a": 14.547, "b": 4.01, "c": 7.127, "beta": 113.4}, "sites": [["Ag", "2a", 0, 0, 0], ["Bi", "4i", 0.2655, 0, 0.2731], ["Se", "4i", 0.1175, 0, 0.4623], ["Se", "4i", 0.3843, 0, 0.0252]], "relaxed_in": "r²SCAN+rVV10", "starting_structure": "a calculated one from the Alexandria database"}, "values": {"mean_charges_e": {"Ag": 0.42, "Bi": 1.09, "Se": -0.65}, "mean_basin_volumes_Å3": {"Ag": 18.8, "Bi": 23.7, "Se": 31.1}}, "ground_state": {"method": "r²SCAN+rVV10", "program": "our DFT code", "energy_above_hull_meV_per_atom": 71, "magnetic_order": "none"}, "run_times": {"this_property": ["Our DFT code, r²SCAN+rVV10 single point with Bader charges (7 atoms, 480 k-points): 15 s on 16 vCPUs (AMD EPYC)."]}}